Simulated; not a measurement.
{"kind": "a ferroelectric domain wall in a random alloy", "material": "Al₀.₈₇₀B₀.₁₃₀N", "phase": "wurtzite (P6₃mc), whose non-polar parent has flat hexagonal layers. That phase is assumed, and needn't be the stable one, nor switch in practice", "condition": "on its own relaxed lattice", "wall": "180° wall on (10-10), the zigzag inversion boundary IDB*", "method": "Plane-wave PAW DFT at 0 K, with no applied field and no zero-point energy, in the DFT code, whose builds are named with the runs below. The main method is r²SCAN+rVV10, on whose forces the structures were relaxed. The periodic cell has 216 sites and two walls, and is 24 Å long. It holds one random arrangement (number 2), with the guests spread evenly over the planes, and its lattice is the single domain's, relaxed in the host's shape. The wall's energy is the mean of four walls, from two cells in which the domains have changed places, so that the alloy's local preference for either domain cancels. One wall was then put at four places, 2.6 Å apart, which climbing elastic bands join, with the wall held flat, so that all the rows of atoms in one plane reverse together. A wall that moves row by row meets lower barriers. The learned potential PET-MAD proposed starts and steps. It relaxed 6 shaken copies of each single domain, 11 of each place of the wall and several starting paths for each band, and DFT tried the lowest. A copy of a single domain in which a row had reversed wasn't counted, though in a rich alloy one can be lower. The values in r²SCAN, PBEsol, LDA and HSE06 are single points on the main method's structures, stretched as each one's lattice of the pure host is, which tend to agree better than separate relaxations would. In a rich alloy the pure host's stretch leaves the other methods under stress. The DFT code's energies are on a shifted 2×2×1 k-mesh, at a cutoff of 540 eV (510 in HSE06). Its search for lower electronic states was on for each of those points, which were closed shells, without spin.", "numerical_checks": "One arrangement in a small cell is only a sample. Along one series of AlScN the wall's energy strayed from a smooth trend by up to about 20%. Barriers hold only for the cell that is named, since in AlN eight lone defects' effects on one changed by 100% of their mean size, on average, in a cell of twice the area.", "series": ["The 180° wall on (10-10), the zigzag inversion boundary IDB*, in AlN alloyed with B, in arrangement 2, changing the share of its Al that is replaced", "The 180° wall on (10-10), the zigzag inversion boundary IDB*, in AlN with about 12% of its Al replaced, in arrangement 2, changing the guests"], "lab_check": "No measured barrier or binding energy was found, nor any directly measured wall energy, so those are unchecked. The main method met five of six marks on walls' structure and gap, which were set beforehand. At GaN's (10-10) wall one domain's Ga layers lie 7.5 pm along c from the other's N layers, against a measured 8 ± 1 (7% less), and the wall expands by 4.7 pm, against 0 ± 4, which is the miss (1.7% of the planes' spacing; Labat et al., doi:10.1021/acsnano.5b03857). That plane is lower than (11-20), as is seen. The gap there is unchanged within 0.4%, where luminescence suggests a fall of 0.55% (arXiv:1607.04036). That met its mark only barely, so small changes of a gap shouldn't be trusted. In GaN with 31% Sc, the steps between facing columns are 2% larger for the metals, and 15% smaller for N, than those imaged in a film that its authors modelled at that share (arXiv:2312.08645).", "doubts": ["Some of these results are doubtful; see the notes after them."], "wall_energy_mJ_per_m2": {"r²SCAN+rVV10": 232, "r²SCAN": 219, "PBEsol": 226, "LDA": 240, "HSE06": 220}, "mean_barrier_of_the_three_steps_in_both_directions_mJ_per_m2": {"r²SCAN+rVV10": 432, "r²SCAN": 427, "PBEsol": 410, "LDA": 435, "HSE06": 431}, "agreement": "The methods agree on the sign of the wall's energy, and span 9% of the largest value. The methods agree on the sign of the mean barrier to one step of the wall, and span 6% of the largest value.", "frame": "The wall lies in the xy plane, with the domain A above it and B below, and a step moves it upwards, so that B grows. From the non-polar parent, A's cations are shifted against its anions towards +x, and B's towards −x, and at a 90° wall both towards +z as well. A row is a line of atoms along x.", "steps": [{"band": 1, "cations_in_the_rows_that_reverse": {"B": 2, "Al": 10}, "barrier_upwards_and_downwards_eV": {"r²SCAN+rVV10": [2.149, 2.507], "r²SCAN": [2.12, 2.483], "PBEsol": [2.08, 2.427], "LDA": [2.18, 2.525], "HSE06": [2.154, 2.525]}}, {"band": 2, "cations_in_the_rows_that_reverse": {"Al": 10, "B": 2}, "barrier_upwards_and_downwards_eV": {"r²SCAN+rVV10": [2.121, 2.163], "r²SCAN": [2.094, 2.135], "PBEsol": [2.028, 2.085], "LDA": [2.123, 2.183], "HSE06": [2.114, 2.169]}}, {"band": 3, "cations_in_the_rows_that_reverse": {"Al": 11, "B": 1}, "barrier_upwards_and_downwards_eV": {"r²SCAN+rVV10": [2.826, 2.605], "r²SCAN": [2.795, 2.601], "PBEsol": [2.68, 2.422], "LDA": [2.808, 2.511], "HSE06": [2.793, 2.572]}}], "in_r²SCAN+rVV10": {"lattice_Å": {"a": 3.037, "c": 4.875}, "shift_between_the_domains_as_a_share_of_the_pure_host's": 0.988, "wall's_area_in_the_cell_Å2": 88.8, "pure_host's_wall_energy_mJ_per_m2": 257, "bonds_and_charges": {"about": "An ion's neighbours are the counter-ions within 1.27 times the mean of its three shortest bonds.", "in_a_single_domain": {"Al": {"ions_by_number_of_neighbours": {"4": 94}, "shortest_mean_longest_bond_Å": [1.827, 1.881, 1.975], "least_and_most_Bader_charge": [2.49, 2.51]}, "N": {"least_and_most_Bader_charge": [-2.51, -2.28]}, "B": {"ions_by_number_of_neighbours": {"4": 14}, "shortest_mean_longest_bond_Å": [1.596, 1.659, 1.776], "least_and_most_Bader_charge": [2.17, 2.22]}}, "within_2.9_Å_of_the_walls": {"Al": {"ions_by_number_of_neighbours": {"4": 41}, "shortest_mean_longest_bond_Å": [1.814, 1.878, 1.981], "least_and_most_Bader_charge": [2.48, 2.51]}, "N": {"least_and_most_Bader_charge": [-2.52, -2.3]}, "B": {"ions_by_number_of_neighbours": {"4": 7}, "shortest_mean_longest_bond_Å": [1.601, 1.645, 1.711], "least_and_most_Bader_charge": [2.2, 2.23]}}}}, "gap_on_the_k-mesh,_which_misses_Γ,_in_a_single_domain_and_with_the_walls_eV": {"r²SCAN+rVV10": [5.41, 5.36], "HSE06": [6.17, 6.13]}, "structure_in_r²SCAN+rVV10": {"about": "The atoms within 2.9 Å of the plane where the domains were joined, in Å.", "cell": [[9.75, 0.0, 0.0], [0.0, 9.111, 0.0], [0.007, 1.516, 23.721]], "atoms": ["B -0.391 6.071 -1.758", "N 2.696 6.075 -1.788", "Al -0.373 0.016 -1.736", "N 2.717 0.010 -1.790", "Al -0.402 3.019 -1.741", "N 2.703 3.048 -1.767", "Al 4.541 6.049 -1.720", "N 7.728 6.085 -1.743", "Al 4.571 0.048 -1.852", "N 7.473 0.193 -1.684", "Al 4.574 3.040 -1.744", "N 7.447 2.865 -1.670", "Al 2.124 7.608 -0.930", "N 0.171 7.443 -0.988", "Al 2.166 1.497 -0.888", "N 0.294 1.527 -0.882", "Al 2.047 4.579 -0.974", "N 0.099 4.711 -1.024", "Al 7.021 7.637 -0.916", "N 5.117 7.625 -0.976", "B 6.871 1.519 -0.911", "N 5.243 1.509 -0.962", "Al 7.008 4.538 -0.881", "N 5.109 4.558 -0.756", "Al 0.325 7.601 0.900", "N 2.297 7.769 0.970", "Al 0.373 1.491 0.951", "N 2.342 1.361 1.006", "Al 0.265 4.591 0.864", "N 2.134 4.552 0.865", "Al 5.125 7.612 0.916", "N 7.022 7.604 0.920", "Al 5.170 1.535 0.899", "N 7.070 1.517 0.704", "B 5.301 4.561 0.895", "N 6.924 4.567 0.964", "B 2.843 9.147 1.819", "N -0.313 9.106 1.753", "Al 2.833 3.054 1.709", "N -0.268 3.044 1.725", "Al 2.811 6.073 1.689", "N -0.281 6.088 1.760", "Al 7.576 9.142 1.706", "N 4.515 9.149 1.947", "Al 7.603 3.014 1.690", "N 4.714 3.211 1.641", "Al 7.600 6.089 1.763", "N 4.693 5.905 1.619"]}, "notes_on_the_results": {"doubts": ["Band 1 may rise 0.40 eV (16% of its height) higher between two of its images."]}, "run_times": ["r²SCAN+rVV10 relaxation of the unit cell, with starts or steps proposed by the learned potential PET-MAD, and its Berry phases (4 atoms): 26 s on 8 vCPUs (AMD EPYC).", "r²SCAN+rVV10 relaxations and elastic bands of a clean wall in the DFT code, with starts or steps proposed by the learned potential PET-MAD (36 atoms): 259 s on 8 vCPUs (AMD EPYC).", "r²SCAN+rVV10 single points, with a search for lower electronic states (36 atoms): 39 s on 8 vCPUs (AMD EPYC).", "r²SCAN+rVV10 relaxations of the alloy's two single domains, in the DFT code, with starts or steps proposed by the learned potential PET-MAD (216 atoms): 182 s on 16 vCPUs (AMD EPYC).", "r²SCAN+rVV10 relaxations of the alloy with the wall at one place, in the DFT code, with starts or steps proposed by the learned potential PET-MAD, 5 runs (216 atoms): 131 to 193 s each on 16 vCPUs (AMD EPYC).", "r²SCAN+rVV10 elastic bands of one step of the wall, in the DFT code, with starts or steps proposed by the learned potential PET-MAD, 3 runs (216 atoms): 979 to 1,641 s each on 16 vCPUs (AMD EPYC).", "r²SCAN+rVV10 elastic band in the DFT code, repeated with more images, with starts or steps proposed by the learned potential PET-MAD (216 atoms): 834 s on 16 vCPUs (AMD EPYC).", "r²SCAN+rVV10 single points, with a search for lower electronic states (216 atoms): 277 s on 16 vCPUs (AMD EPYC).", "r²SCAN relaxation of the unit cell, with starts or steps proposed by the learned potential PET-MAD, and its Berry phases (4 atoms): 22 s on 8 vCPUs (AMD EPYC).", "r²SCAN single points, with a search for lower electronic states (216 atoms): 254 s on 16 vCPUs (AMD EPYC).", "PBEsol relaxation of the unit cell, with starts or steps proposed by the learned potential PET-MAD, and its Berry phases (4 atoms): 20 s on 8 vCPUs (AMD EPYC).", "PBEsol single points, with a search for lower electronic states (216 atoms): 260 s on 16 vCPUs (AMD EPYC).", "LDA relaxation of the unit cell, with starts or steps proposed by the learned potential PET-MAD, and its Berry phases (4 atoms): 17 s on 8 vCPUs (AMD EPYC).", "LDA single points, with a search for lower electronic states (216 atoms): 127 s on 16 vCPUs (AMD EPYC).", "HSE06 relaxation of the unit cell, with starts or steps proposed by the learned potential PET-MAD (4 atoms): 19 s on 8 vCPUs (AMD EPYC).", "HSE06 single points, with a search for lower electronic states (216 atoms): 99 s on one H200."]}